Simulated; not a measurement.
{"formula": "GaAl2P3", "space_group": "Cc", "property": "point defect", "of": {"defect": "interstitial Al"}, "method": {"name": "r²SCAN supercell at one k-point, searched from several starting structures in PBEsol, corrected for its size, and set against HSE06's band edges", "program": "VASP 6.6.1, with our DFT code for the band edges and the permittivity, and pydefect 0.10.1 for the correction", "known_error": "This sort of defect wasn't checked systematically, but donors' levels deeper than 0.1 eV were 0.4 eV from measured ones on average, and anion vacancies' 0.6 eV; formation energies were 0.5 eV off for Schottky and Frenkel pairs, nearly all in halides, and a like calculation of neutral oxygen vacancies was 0.8 eV off."}, "notes": ["The remaining notes are on the crystal's structure and ground state.", "The gap in r²SCAN is typically 20 to 30% too narrow, by our tests."], "caution": "Some of these results are doubtful; see the notes after them.", "structure": {"cell": {"a": 6.702, "b": 11.606, "c": 6.701, "beta": 109.48}, "sites": [["Ga", "4a", 0, 0.083, 0], ["Al", "4a", 0.0002, 0.2499, 0.5001], ["Al", "4a", 0.4996, 0.0834, 0.5], ["P", "4a", 0.3749, 0.4168, 0.1252], ["P", "4a", 0.3752, 0.2503, 0.6251], ["P", "4a", 0.3749, 0.0834, 0.125]], "relaxed_in": "r²SCAN", "starting_structure": "a calculated one from the Alexandria database"}, "values": {"host_band_gap_eV": 2.29, "stable_charges": [3, 1], "further_charges_may_be_stable": true, "transition_levels": [{"charges": "+3/+1", "above_valence_band_eV": 0.78, "below_conduction_band_eV": 1.51}], "formation_energy_with_fermi_level_at_valence_band_top_eV": {"+3": 0.15, "+2": 1.28, "+1": 1.71}, "formation_energy_with_fermi_level_in_mid_gap_eV": 2.85, "growth_for_these_energies": {"favours_the_defect": "most", "chemical_potentials_from_elements_at_0_K_eV": {"Al": -0.44}, "in_equilibrium_with": ["elemental Ga", "solid AlP from the Materials Project", "solid GaP from the Materials Project"]}, "opposite_growth": {"chemical_potentials_from_elements_at_0_K_eV": {"Al": -1.49}, "in_equilibrium_with": ["elemental P", "solid AlP from the Materials Project"], "adds_to_formation_energy_eV": 1.05}, "capture_of_a_carrier": {"charge_before": 3, "captures": "electron", "zero_phonon_line_eV": 1.17, "relaxation_energy_eV": 0.09, "mean_phonon_energy_meV": null, "huang_rhys_factor": null, "classical_barrier_to_nonradiative_capture_eV": null, "emission_peak_if_radiative_eV": 1.08, "emission_width_at_300_K_eV": 0.16}}, "ground_state": {"method": "r²SCAN", "program": "our DFT code", "energy_above_hull_meV_per_atom": 3, "magnetic_order": "none"}, "notes_on_the_results": {"notes": ["Charges from +3 to +1 were calculated, in a supercell of 48 atoms whose images lie 10.2 Å apart. There, at one mean-value k-point, away from Γ, VASP relaxed 14 defect structures with PBEsol, and then, with r²SCAN, the best at each charge that the defect held. A relaxation stops, often at its first step in the second functional, once it is predicted to gain under 4 meV more in the first or 8 meV in the second, and that gain is counted. One that runs out of steps may have up to 50 meV left. The size correction (after Kumagai and Oba) uses a static permittivity of 10.1.", "Aligned by the mean electrostatic potential, HSE06's valence-band top lies 0.30 eV below r²SCAN's, and its conduction-band bottom 0.07 eV above r²SCAN's, whose gap is 1.93 eV with the supercell's settings. Unless it is said below, a deep level stays put while those edges move, so its depth changes by that edge's shift.", "The level (+3/+1) takes more than one electron at once (negative U), and there the charge +2 lies 0.35 eV higher.", "At a charge of +3, it has 4 P at 2.35 Å. At a charge of +1, it has 4 P at 2.30 to 2.45 Å and 1 Ga at 2.56 Å, and one Ga atom has moved 2.3 Å away from it.", "These energies put the crystal 3 meV per atom above its competing phases of other formulas, which is within the functional's error, so it is taken as level with them, which narrows the chemical potentials' range or fixes them. From its element at 0 K, whatever else that would form, it costs 0.44 eV less.", "At a charge of +3 the defect can capture an electron from the conduction-band bottom, which frees 1.17 eV. The atoms then move, by 0.9 amu^½ Å in mass-weighted distance, and give 0.09 eV to phonons, so the emission peaks at 1.08 eV. Of that relaxation, 0.04 eV is the correction for the cell's size, mostly for the ions' polarisation beyond it. The motion and its forces are only those within the cell. They relax too little within the cell for the phonons' energy to be told from noise, but by a classical estimate the band is 0.16 eV wide at half its height at 300 K. As it came, that energy is 39 meV, for a Huang–Rhys factor of 2.3, which is only for information. The two states' parabolas cross 3.2 eV up, which is the classical barrier to capture without light. Any error in HSE06's gap passes into these energies. This capture is at the level (+3/+2), 1.12 eV above the valence-band top and 1.17 eV below the conduction-band bottom. That isn't among the levels above, since the state at a charge of +2 misses being stable by 0.35 eV where it comes nearest. In that state, with one unpaired electron and 42% of the atoms' spin on one Al and one Ga, it has 4 P at 2.38 Å, 4 Al at 2.86 to 2.89 Å and 2 Ga at 2.89 Å. With so little relaxation the barrier can't be told from noise either. In our tests in GaN, this method's emission peaks were 0.15 to 0.9 eV too low.", "No run was made at a negative charge, since the search stops where PBEsol shows no level of the defect's own for more electrons, so such a state isn't ruled out. At charges of +3 and +1, five of the structures began with this Al exchanged with a nearby Ga, or in a further void, between cations. Low-lying results were relaxed at neighbouring charges too. The promising ones were relaxed with r²SCAN too, and were to count only where they lay over 0.05 eV below the best other structure. In VASP's runs with r²SCAN, those led to a lower structure than the rest of the search did, by 1.11 eV at +1. At +1 this Al has taken the place of one Ga, and lies 0.22 Å from that site. So the defect is there really Al on Ga's site, with an interstitial Ga 2.56 Å away. At +1 that Ga has 4 Al at 2.55 Å and 6 P at 2.72 to 2.78 Å. No barrier between the forms was calculated, so a higher one may persist, with other levels. With a shallow or a trapped carrier, the defect keeps the form that it has at the charge which binds that carrier. Not every stable charge has that form, and a level between two forms holds only in equilibrium, since the atoms have to change places. Once this Al has the site of one Ga, and that atom lies about 4.3 Å away or more, the two are taken as separate defects, and aren't counted here. Those may together cost less.", "No charge more negative than +1 was calculated. The defect may rearrange again to take more carriers, so which of those are stable isn't known.", "These numbers aren't settled, and are only for information. With the Fermi level at the valence-band top, the formation energy came out at 3.95 eV at a charge of 0. Counted from the valence-band top, the runs put the level (+1/0) at 2.24 eV.", "The size correction reaches 2.2 eV, so the energy at a charge of +3 is less sure. Each charge's spin was chosen at a k-point that splits degenerate levels, and in PBEsol unless another came close there, so a higher one may be the true one. Only its likeliest places were calculated, so a lower one may have been missed. Only the nearest neighbours are listed, so longer bonds may be left out."]}, "run_times": {"this_property": ["Our DFT code, r²SCAN single point (12 atoms, 36 k-points): 8 s on 4 vCPUs (AMD EPYC).", "Our DFT code, HSE06 single point with band energies (12 atoms, 36 k-points, bands at 2 k-points): 63 s on 16 vCPUs (AMD EPYC).", "Our DFT code, r²SCAN single point with band energies (12 atoms, 84 k-points, bands at 4 k-points): 11 s on 4 vCPUs (AMD EPYC).", "Our DFT code, r²SCAN DFPT Γ-point phonons, permittivity and Born charges with their ground state (12 atoms, 4×4×4 k-mesh, 6×6×6 k-mesh for the density and further k-points of its own for the field's response): 83 s on 16 vCPUs (AMD EPYC).", "pydefect, finite-size charge corrections, 21 runs: 2 to 4 s each on 4 vCPUs, summing to 53 s.", "Its runs, timed or not, include those on the perfect crystal, and any on an element, but not those behind its hull of competing phases."]}}